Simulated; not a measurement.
{"formula": "RhIrPt", "space_group": "P4/nmm", "property": "electric field gradients and quadrupole couplings", "method": {"name": "r²SCAN", "program": "dft", "known_error": "These runs use's own PAW data, which differ from the ground state's."}, "notes": ["The gradients are for atoms at rest. Vzz is the tensor's principal value of largest size. A coupling is the size of eQVzz/h, for the isotope's tabulated quadrupole moment Q (Stone, IAEA, INDC(NDS)-0833, 2021).", "Spin–orbit coupling is left out, which can move the gradients at and beside Ir and Pt. In our tests it moved some heavy elements' by next to nothing, and Bi's in Bi₂Se₃ by over half.", "We haven't compared a gradient at Pt with measurement, so the known error doesn't cover it."], "caution": "Some of these results are doubtful; see the notes after them.", "structure": {"origin_choice": 2, "cell": {"a": 2.721, "c": 11.663}, "sites": [["Rh", "2c", 0.25, 0.25, 0.2423], ["Ir", "2c", 0.25, 0.25, 0.9184], ["Pt", "2c", 0.25, 0.25, 0.5887]], "relaxed_in": "r²SCAN", "starting_structure": "a calculated one from the Alexandria database"}, "values": {"sites": {"Rh": {"Vzz_1e21_V_per_m2": 0.11, "asymmetry": 0.0}, "Ir": {"Vzz_1e21_V_per_m2": -1.34, "asymmetry": 0.0, "Vzz_axis": "along c", "isotope": "191Ir", "quadrupole_coupling_size_MHz": 26.5, "highest_NQR_line_MHz": 13.2}, "Pt": {"Vzz_1e21_V_per_m2": 1.86, "asymmetry": 0.0}}}, "ground_state": {"method": "r²SCAN", "program": "dft", "energy_above_hull_meV_per_atom": 3, "magnetic_order": "none"}, "notes_on_the_results": {"notes": ["By Löwdin's projections in the DFT code, Ir's d orbitals hold 7.82 electrons, and dxy + dx²−y² − (dxz + dyz)/2 − dz² is −0.01, with z along the axis of Vzz. These counts move charge from anions to cations, so they compare only between sites with like neighbours, and to about 0.03 electron. A positive imbalance makes Vzz more positive, but uneven p orbitals, which aren't counted, often outweigh it.", "The gradient at Pt is what is left of large parts that cancel.", "The gradient at Ir is less sure than the known error says.", "At Rh and Pt, a coarser mesh of k-points may change the gradient by up to a quarter, or by 0.04 × 10²¹ V/m² where it is small."]}, "run_times": {"this_property": ["r²SCAN single point with electric field gradients (6 atoms, 4,410 k-points): 66 s on 4 vCPUs (Intel Xeon).", "r²SCAN single point with electric field gradients on a coarser k-mesh as a check (6 atoms, 2,166 k-points): 39 s on 4 vCPUs (Intel Xeon).", "r²SCAN single point (6 atoms, 972 k-points): 22 s on 4 vCPUs (AMD EPYC).", "Together these used 8.5 vCPU-minutes."]}}